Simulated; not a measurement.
{"formula": "FeNi", "space_group": "Pmmn", "property": "orbital make-up of the electronic states", "method": {"name": "r²SCAN, with Löwdin's projections of the states", "program": "our DFT code", "known_error": "In our tests on 61 crystals, our DFT code and VASP agreed within 0.05 eV on a centre and 1 point on a share nine times in ten, but another choice of orbitals often changes a share by 10 to 60% of itself, and typically moves a centre by 0.1 eV, or by 0.3 for an early metal's d and 0.7 for a metal's p."}, "notes": ["Our DFT code projects the states on free atoms' orbitals, made orthogonal by Löwdin's method, and our own script averages over energy, so counts and shares are approximate.", "A shell's centre is the mean energy of the middle 80% of its filled states, over all its element's atoms, and its marks are the means around their 10% and 90% points. Its count includes its share of the bonds, so a formally empty shell has one too.", "Energies are from the Fermi level, and states are counted down to −12 eV. A shell may have gaps between its marks, so its centre is a mean and needn't be a level. Weight in a distant band can pull a mark far out, and the centre too.", "Densities of states are of both spins, and are converged to about 5%, except beside narrow peaks and in dips. Those at the Fermi level are averaged over about 0.1 eV, so beside a steep edge they take in its tail.", "The rest of the states lies in shells that aren't named, such as most elements' outer s, or in no orbital, as between the atoms. Most metals' empty p shells aren't projected on, so their neighbours' counts and shares take in part of that weight.", "The remaining notes are on the crystal's structure and ground state.", "r²SCAN puts the magnetic metals Cr, Fe and Co too low in energy beside many of their compounds, so one that has been made can seem unstable, most of all where that element is among its competing phases.", "r²SCAN can give a metal moments that are too large, or that the real one lacks, and can choose the wrong order."], "caution": "The crystal's structure or ground state is in some doubt; see the notes after the results.", "structure": {"origin_choice": 2, "cell": {"a": 2.602, "b": 3.275, "c": 5.281}, "sites": [["Fe", "2a", 0.25, 0.25, 0.1371], ["Ni", "2a", 0.25, 0.25, 0.6261]], "relaxed_in": "r²SCAN", "starting_structure": "a calculated one from the Alexandria database"}, "values": {"filled_shells": {"Fe 3d": {"electrons_per_atom": 6.7, "centre_eV": -3.0, "lower_mark_eV": -5.0, "upper_mark_eV": -1.0}, "Ni 3d": {"electrons_per_atom": 8.8, "centre_eV": -2.3, "lower_mark_eV": -4.2, "upper_mark_eV": -0.8}}, "states_at_the_fermi_level_per_eV_per_atom": 0.68, "mean_states_per_eV_per_atom_in_ranges_from_the_fermi_level": {"−1.5 to 0 eV": 1.32, "−0.3 to 0 eV": 0.78, "0 to 0.3 eV": 0.69, "0 to 1.5 eV": 0.75}, "shares_at_the_fermi_level_percent": {"Ni 3d": 47, "Fe 3d": 39, "the rest": 14}, "states_at_the_fermi_level_per_eV_per_atom_of_its_element": {"Fe 3d": 0.53, "Ni 3d": 0.64}}, "ground_state": {"method": "r²SCAN", "program": "our DFT code", "energy_above_hull_meV_per_atom": 62, "magnetic_order": "ferromagnetic"}, "notes_on_the_results": {"notes": ["Within 1.5 eV of the Fermi level the density of states, per eV and atom and averaged over about 0.1 eV, is highest (2.39) at the lower end of that range. Within 1.5 eV of the Fermi level it is lowest (0.59) at +0.45 eV.", "The remaining notes are on the crystal's structure and ground state.", "The crystal lies 62 meV per atom above another structure of this formula, a measured one (COD 9010017) in space group P4/mmm."]}, "run_times": {"this_property": ["Our DFT code, r²SCAN single point with density of states (4 atoms, 1,078 k-points, 6,500-point k-mesh for the density of states, spin-polarised): 28 s on 16 vCPUs (AMD EPYC)."]}}